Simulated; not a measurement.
{"material": "amorphous Hf₇₇Ta₁₇Al₆ oxide", "nominal_atomic_percent": {"Al": 1.96, "Hf": 25.2, "O": 67.27, "Ta": 5.56}, "how_its_cells_were_made": "The learned potential PET-MAD-S 1.6 cooled 6 melts of about 102 atoms (starting temperature 4200 to 4500 K) at 93 to 99 K/ps, with its pressure corrected to DFT's, to 45% of their starting temperature, and then to 300 K in a few ps. VASP, in r²SCAN+rVV10 without spin, then relaxed each glass's atoms and volume at 0 K. Springs kept the hot anions from pairing. So fast a quench leaves more disorder than a real glass has, and the composition may really crystallise or unmix.", "cell": "Number 2 of 6. One cell's values scatter about the glass's.", "atoms_in_the_cell": {"Al": 2, "Hf": 26, "O": 70, "Ta": 6}, "structure": {"method": "A learned potential's quench, last relaxed in r²SCAN+rVV10 by our DFT code.", "cubic_cell_side_angstrom": 10.773, "positions_angstrom": {"Al": [[6.45, 10.52, 1.25], [4.52, 9.89, 3.05]], "Hf": [[1.04, 2.47, 0.17], [9.98, 9.2, 9.83], [8.77, 3.77, 7.74], [2.88, 4.53, 2.18], [1.0, 10.3, 2.46], [3.08, 1.66, 4.85], [4.9, 2.18, 7.62], [6.27, 9.42, 9.16], [7.75, 0.78, 6.81], [6.91, 3.4, 4.91], [8.08, 6.09, 10.11], [6.15, 6.34, 7.32], [4.0, 4.75, 5.38], [2.0, 0.32, 8.26], [9.87, 4.03, 2.48], [4.35, 6.98, 0.37], [6.93, 7.8, 2.09], [8.05, 10.43, 3.82], [3.51, 7.49, 8.21], [2.77, 7.69, 3.59], [0.86, 8.54, 6.73], [4.7, 9.84, 6.11], [8.9, 6.56, 4.35], [3.75, 4.39, 9.51], [10.66, 0.99, 5.23], [4.66, 1.67, 0.13]], "O": [[0.98, 4.12, 1.61], [1.97, 4.93, 5.66], [2.93, 3.27, 3.68], [9.89, 8.13, 8.01], [4.83, 7.83, 2.08], [8.27, 4.66, 0.86], [3.14, 3.01, 0.5], [0.82, 10.57, 6.61], [3.72, 0.95, 9.29], [0.72, 8.21, 3.02], [5.84, 0.27, 7.67], [2.2, 6.62, 1.63], [7.41, 5.12, 8.36], [9.47, 1.98, 6.74], [5.99, 5.0, 5.84], [1.54, 6.86, 7.72], [6.77, 9.01, 0.37], [6.34, 9.64, 2.9], [9.02, 7.64, 0.23], [3.65, 3.84, 7.62], [6.89, 9.73, 5.76], [4.44, 8.55, 9.85], [4.53, 4.97, 1.01], [1.02, 9.51, 9.01], [10.49, 5.28, 4.24], [2.86, 9.49, 2.56], [5.26, 3.04, 9.45], [6.9, 2.66, 7.05], [10.68, 4.62, 7.34], [8.55, 4.42, 5.73], [7.39, 7.67, 8.68], [6.47, 0.57, 10.36], [9.85, 2.5, 0.99], [4.51, 0.33, 4.38], [1.36, 2.36, 5.95], [4.35, 8.64, 4.54], [9.81, 6.16, 2.23], [1.62, 0.5, 4.14], [2.97, 9.2, 7.28], [3.54, 5.8, 3.69], [6.42, 2.77, 0.96], [9.21, 0.18, 10.43], [7.58, 7.1, 5.98], [10.48, 2.81, 4.08], [8.45, 8.37, 3.39], [8.36, 2.52, 9.32], [1.84, 7.85, 5.25], [8.16, 10.01, 8.22], [4.13, 6.37, 6.67], [4.77, 0.27, 1.57], [1.62, 4.12, 9.58], [2.79, 6.28, 9.8], [5.54, 4.0, 3.41], [10.01, 0.07, 3.45], [0.49, 7.04, 10.26], [0.88, 1.61, 9.18], [9.16, 10.28, 5.79], [7.82, 0.62, 1.93], [9.73, 5.09, 9.46], [4.76, 2.78, 5.58], [0.16, 9.19, 0.86], [1.53, 0.91, 1.18], [9.91, 7.86, 5.61], [7.48, 1.37, 4.81], [7.97, 3.63, 3.11], [7.21, 6.1, 3.15], [5.03, 6.03, 9.12], [5.38, 8.38, 7.48], [6.44, 6.34, 0.64], [3.48, 0.84, 6.72]], "Ta": [[0.75, 5.67, 9.0], [8.27, 1.68, 0.19], [8.47, 8.6, 6.75], [0.26, 7.31, 1.41], [0.41, 4.04, 5.58], [6.55, 4.49, 1.86]]}}, "density": {"method": "The volume that VASP's r²SCAN+rVV10 gave after the learned potential's quench.", "known_error": "It was 4% from the measured density (root mean square) in 45 oxide glasses and dense films.", "g_per_cm3": 9.16}, "thermal_conductivity": {"method": "Calculated by the harmonic theory of Allen and Feldman, in r²SCAN+rVV10 without spin, by our plane-wave PAW DFT code. That relaxed the cell's atoms again at its volume, to 0.003 eV/Å, and found its force constants by perturbation theory, at 500 eV and Γ. They were interpolated to 4×4×4 wavevectors, with the long-ranged forces of the Born charges. A mode's diffusivity sums its couplings to the others by the heat flux, and we gave that sum's delta function a Gaussian's standard deviation of 1.1 meV, which is four spacings of the lower half of the modes. The modes have Bose–Einstein statistics, and the structure is frozen at every temperature. Anharmonicity, the long free paths of sound waves, any electrons' heat and a film's interfaces are left out.", "known_error": "It usually reads low, and it failed its check on films. For about 55 bulk oxide glasses at room temperature, it gave a median 0.8 of the measured value, and 0.65 to 1.1 for eight in ten. About a quarter of those were measured as diffusivities, which we multiplied by our own heat capacities. For 19 oxide and nitride films the median was 0.8 too, but that range was 0.5 to 1.6, and it predicted the changes between one laboratory's films no better than assuming none. In–Zn and In–Ga–Zn oxides read 0.45 to 0.75, and no oxide of Hf or Zr could be checked. Other temperatures are nearly unchecked, and the cold values can be much lower still, as Si₃N₄'s was at 100 K.", "cautions": ["Some of these results are doubtful; see the notes after them."], "at_300_k_w_per_m_k": 0.865, "along_x_y_and_z_at_300_k_w_per_m_k": [0.891, 0.85, 0.854], "by_temperature_w_per_m_k": {"100 K": 0.411, "150 K": 0.573, "200 K": 0.7, "250 K": 0.795, "300 K": 0.865, "400 K": 0.953, "500 K": 1.0, "600 K": 1.03}, "notes_on_the_results": {"cautions": ["In this cell, some interpolated modes away from Γ are imaginary, and are left out."]}}, "dielectric_response": {"method": "Perturbation theory in r²SCAN+rVV10 by our DFT code, on a shifted 2×2×2 mesh, with the ions' part from the harmonic modes at Γ. One soft mode can dominate that part in a cell.", "known_error": "These weren't themselves checked against measurements. In 356 oxide cells both constants were a median 2% above those of a method in VASP, whose static constant erred by about 25% against measured oxides. That one was 1.6 to 1.8 times too high for five of nine films with much La or Zr, and only 0.4 to 0.6 of the four highest measured constants, those of Nb₂O₅, SrTa₂O₆, LaLuO₃ and a bismuth borate.", "electronic_dielectric_constant": 4.45, "static_dielectric_constant": 23.1, "mean_born_charges_e": {"Al": 3.0, "Hf": 5.09, "O": -2.48, "Ta": 5.95}}, "run_times": ["r²SCAN+rVV10 relaxation, perturbation theory with a field and Allen–Feldman sums in our DFT code (104 atoms): 734 s on 16 vCPUs (AMD EPYC)."]}